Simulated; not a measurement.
{"formula": "Sr5Cr3O12Cl", "space_group": "P6_3", "property": "effective masses", "method": {"name": "r²SCAN+U without spin–orbit coupling or phonons, as the bare bands' conductivity masses, averaged over each edge's carriers at 300 K", "program": "The DFT code and BoltzTraP2 26.3.1"}, "notes": ["A carrier's mass is the harmonic mean over directions.", "The distance to the next band is the least at one k-point, among the states within 0.1 eV of the edge.", "A density-of-states mass is that of one band with both spins which would hold as many carriers.", "The moments are held in their order, which a real crystal may have lost at 300 K. Another order, even of nearly the same energy, can halve or double a heavy mass.", "Values are capped at 50 mₑ. A heavier mass is only rough, and the interpolation's noise can make it far too light.", "These masses can depend strongly on the U, and with the same U two codes differed by a quarter in one of our tests. Real carriers in such a crystal may hop as small polarons, which are left out.", "The remaining notes are on the crystal's structure and ground state.", "r²SCAN+U can choose the wrong magnetic order, or give one to a crystal that really has none."], "caution": "Some of these results are doubtful; see the notes after them.", "structure": {"cell": {"a": 10.128, "c": 7.32}, "sites": [["Sr", "2b", "1/3", "2/3", 0.0023], ["Sr", "2b", "1/3", "2/3", 0.5], ["Sr", "6c", 0.0032, 0.2537, 0.2502], ["Cr", "6c", 0.0324, 0.4058, 0.7489], ["Cl", "2a", 0, 0, 0.0066], ["O", "6c", 0.094, 0.3527, 0.9349], ["O", "6c", 0.0985, 0.3588, 0.5626], ["O", "6c", 0.1297, 0.6001, 0.7516], ["O", "6c", 0.1612, 0.6821, 0.2508]], "relaxed_in": "r²SCAN+U (U = 1 eV on Cr)", "starting_structure": "a measured one from the Crystallography Open Database"}, "values": {"electron_mass_mₑ": 7.2, "electron_masses_by_direction_mₑ": {"in the ab plane": 6.7, "along c": 8.5}, "electron_density_of_states_mass_mₑ": 4.1, "effective_density_of_conduction_states_at_300_K_per_cm3": 2.1e+20, "conduction_bottom_at": "Γ", "distance_to_the_next_conduction_band_of_its_spin_eV": 0.0, "distance_to_the_conduction_bottom_of_the_other_spin_eV": 0.89, "hole_mass_mₑ": 44, "hole_masses_by_direction_mₑ": {"in the ab plane": 38, "along c": "over 50"}, "hole_density_of_states_mass_mₑ": 13, "effective_density_of_valence_states_at_300_K_per_cm3": 1.1e+21, "valence_top_at": "K", "distance_to_the_next_valence_band_of_its_spin_eV": 0.0, "distance_to_the_valence_top_of_the_other_spin_eV": 2.3}, "ground_state": {"method": "r²SCAN+U", "program": "dft", "energy_above_hull_meV_per_atom": 0, "magnetic_order": "ferromagnetic", "kind_of_order_is_decided_in_this_method": false}, "notes_on_the_results": {"notes": ["Holes, whose edge lies at K: 38.3 mₑ in the ab plane and 63 along c, with a harmonic mean of 44.0. Their density-of-states mass, that of one band with both spins which would hold as many carriers as all their valleys do, is 12.8 mₑ. At the edge's own wavevector, the next band of its spin lies 0.04 eV lower. Among the states within 0.1 eV of the edge, that vertical distance falls to zero. The other spin's edge lies about 2.30 eV lower.", "The gap of these bands, 0.52 eV, is well under HSE06's, 2.29, but HSE06 can overstate the gaps of such compounds, so either may be the nearer.", "The real crystal may be a metal, without these band edges.", "The remaining notes are on the crystal's structure and ground state.", "The magnetic order is undecided, since the lowest states are too close to rank with confidence.", "In our tests on oxides of tetravalent or pentavalent Cr, so narrow a gap in r²SCAN with a U was typically a quarter of HSE06's. So it may be several times too narrow, though the only one that we could set against measurement was too wide."], "on_the_method": {"known_error": "We have no test on magnets or on bands as narrow as its electrons' and holes', whose masses depend strongly on the functional and the U, and whose real carriers often hop as small polarons."}}, "run_times": {"this_property": ["r²SCAN+U single point with band energies, 5 runs (42 atoms, 80 k-points, spin-polarised): from 74 s (bands at 16 k-points) to 8.1 min (bands at 320 k-points) on 16 vCPUs (AMD EPYC), summing to 22 min.", "BoltzTraP2, band interpolation and Boltzmann transport (42 atoms, 12 bands, 108 irreducible k-points): 5 s on 4 vCPUs (AMD EPYC).", "Together these used 6.0 vCPU-hours."]}}